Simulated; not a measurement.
{"property": "formation energy and charge levels of a defect in a 2D semiconductor or insulator", "host": "monolayer MoS₂ (2H)", "formula": "MoS2", "defect": "K on a site of S", "symbol": "K_S", "series": ["Atoms on a site of S, in monolayer MoS₂, with what is put in changing", "Monolayers with K on the site of an anion, with the host changing"], "method": "Plane-wave PAW DFT in our DFT code, on a free-standing monolayer that repeats only in its plane, with no symmetry and no vibrations. r²SCAN+rVV10 made 70 rough relaxations in a cell of 48 sites at one k-point, from different sites, remade bonds, random moves and net spins, and from the lowest neutral shapes among 120 relaxations in a learned potential. The search had no starts from the learned potential PET-MAD. In 3,051 other cases its starts gave a neutral form over 0.1 eV (4% of a typical gap) below the other first starts' in 1.0%, and such a form of another defect in 2.4%. That test covered only neutral states. r²SCAN+rVV10 relaxed the lowest few at each charge in the main cell of 108 sites at Γ, and HSE06, which has no dispersion here, relaxed the lowest few of those, and each charge's shape at the next. r²SCAN+rVV10 also tried HSE06's lowest. rev-vdW-DF2 relaxed only r²SCAN+rVV10's lowest, or failing that HSE06's. Each of these three functionals has its own lattice, which is held. Forces were brought under 0.025 eV/Å. The charges from −2 to +2 were tried. The screened hybrid is a single point on HSE06's structure. It is r²SCAN with a share of exact exchange that follows the sheet's calculated screening, from 6% at short range to 100% at long range. Spin–orbit coupling is only in the values that name it, which are single points with any moment along the normal. Each listed charge's lowest state in the main cell was tested by our DFT code's search for lower electronic states. A charged cell is corrected to a lone defect by our own form of the dielectric-slab correction (after Komsa and others, Phys. Rev. X 4, 031044), with r²SCAN+rVV10's static polarisabilities and the far atoms' potentials. The large cell has 243 sites.", "lab_check_and_known_error": "This kind missed its lab check for levels, sites and ionisation energies, and passed it for the type of doping. The levels were measured by tunnelling in Mo and W dichalcogenides on substrates, while these sheets are free, and are themselves uncertain by 0.1 to 0.35 eV. With spin–orbit shifts added, HSE06's one-electron levels missed 21 measured depths by 0.30 eV on average (14% of the gap, against a mark of 10%), mostly by being shallower, and ordered 87% of clearly different pairs rightly. Its charge transition levels missed 12 by 0.29 eV (15%), the screened hybrid's by 0.27 (14%), and both ordered only 55% rightly. HSE06 had the measured type of doping in 24 of 26 cases, and the site, shape or spin in 10 of 14, some of them measured on thicker crystals, and two hosts' ionisation energies missed by 3% on average. Before doubtful measurements were set aside those were 25 of 29, 10 of 15 and, for three hosts, 6%. No formation energy was checked against a measurement. In r²SCAN+rVV10, and mostly in Mo and W dichalcogenides, a cell about twice as large moved formation energies and levels by 0.02 eV on average (under 1% of the mean energy or gap), though a shallow carrier's can move by 0.2. In that functional VASP repeated 49 formation energies to 0.02 eV on average (0.7% of their mean size), and 99 levels to under 0.01 eV (0.3% of the gap). In 59 cases from across this kind, a search with three times the starts found an HSE06 state that was over 0.1 eV lower (4% of a typical gap) at 10 of 195 charges, by up to 0.85 eV, though at none in a Mo or W dichalcogenide.", "definitions": "A defect counts as named while its guests stay near their sites and no other atom leaves its own by most of a bond. Other defects of the same atoms, such as swaps, weren't searched in full. Charge transition levels are thermodynamic, between the lowest shapes and spins found at each charge, and include the weakly screened energy of charging a sheet in vacuum. Of the band gaps, only the screened hybrid's and G₀W₀'s have that energy too, so a level just beyond another method's edge (a negative depth) can be inside a free sheet's gap. The screened hybrid's depths can be a few tenths of an eV too large, as its gap is mostly wider than G₀W₀'s and lacks spin–orbit coupling. A substrate or a dielectric would narrow the gap, and make donors and acceptors shallower. A carrier spreads over the cell if its mean weight on the outer half of the atoms is over 60% of that on all. A charge that is only such a carrier isn't counted, and a method that doesn't hold a charge has no value for its levels. A defect that is positive at mid-gap acts as a donor, and one that is negative as an acceptor, while a neutral one may still be a deep trap. There two charges are given where a level lies within 0.1 eV, and a neutral defect's spread carrier counts as given up. The screening length is 2π times the in-plane polarisability. One-electron levels are Kohn–Sham eigenvalues above that method's valence band, aligned by the far atoms with no charge correction. They're among the ten bands on either side of the last filled one, less those that spread over the cell. Without spin or spin–orbit coupling each holds two electrons. HSE06's solid reservoirs have r²SCAN+rVV10's cells, which are scaled to its own minimum unless they hold layers, chains or molecules. In a limit that is rich in one of the host's elements, the monolayer sets the other's, and no further compound is considered. A method in which the monolayer is unstable against its elements has no such limits. Heights count from the bent sheet, and nearest atoms are in Å from the defect's middle, with z along the normal. Moments are Hirshfeld's. A small v is a vacancy.", "notes": ["At the charge +2 a relaxation of the main cell gave no result in r²SCAN+rVV10, so a state or a level may be missing.", "In HSE06 the level to the charge -2 lies well inside the conduction band, and isn't listed."], "host_values": {"lattice_constants_Å": {"HSE06": [3.15], "r²SCAN+rVV10": [3.172], "rev-vdW-DF2": [3.17]}, "bonds_in_HSE06_Å": {"Mo–S": [2.39]}, "band_gap_eV": {"HSE06": 2.22, "screened hybrid": 2.75, "r²SCAN+rVV10": 1.77, "rev-vdW-DF2": 1.73, "r²SCAN+rVV10 with spin–orbit coupling": 1.73, "G₀W₀ from r²SCAN, on HSE06's structure": 2.49}, "valence_band_from_the_vacuum_eV": {"HSE06": -6.38, "screened hybrid": -6.66, "r²SCAN+rVV10": -6.16, "rev-vdW-DF2": -6.16, "r²SCAN+rVV10 with spin–orbit coupling": -6.12}, "static_screening_length_in_r²SCAN+rVV10_Å": 42.2, "formation_energy_eV_per_formula_unit": {"HSE06": -2.92, "r²SCAN+rVV10": -2.78, "rev-vdW-DF2": -2.68}}, "formation_energy_when_neutral_eV": {"from bcc K and α-S": {"HSE06": 1.0, "r²SCAN+rVV10": 0.85, "rev-vdW-DF2": 1.03, "r²SCAN+rVV10 in the large cell": 0.84}, "on the two limits": "They are lower bounds, since a guest's own compounds with the host's elements may form first, which can raise them by several eV.", "Mo-rich, with K from bcc K": {"HSE06": -0.46, "r²SCAN+rVV10": -0.53, "rev-vdW-DF2": -0.31}, "S-rich, with K from bcc K": {"HSE06": 1.0, "r²SCAN+rVV10": 0.85, "rev-vdW-DF2": 1.03}}, "charge_with_the_Fermi_level_at_mid_gap": {"HSE06": "0", "screened hybrid": "0", "r²SCAN+rVV10": "0", "rev-vdW-DF2": "0"}, "charges_stable_within_the_gap": {"HSE06": [1, 0, -1], "screened hybrid": [1, 0, -1]}, "charge_transition_levels": [{"transition": "(+1/0)", "from_the_vacuum_eV": {"HSE06": -5.53, "screened hybrid": -5.52, "r²SCAN+rVV10": -5.52, "rev-vdW-DF2": -5.47, "r²SCAN+rVV10 with spin–orbit coupling": -5.51, "r²SCAN+rVV10 in the large cell": -5.5}, "above_the_valence_band_eV": {"HSE06": 0.85, "screened hybrid": 1.14, "r²SCAN+rVV10": 0.64, "rev-vdW-DF2": 0.69, "r²SCAN+rVV10 with spin–orbit coupling": 0.61, "r²SCAN+rVV10 in the large cell": 0.66}, "below_the_conduction_band_eV": {"HSE06": 1.37, "screened hybrid": 1.61, "r²SCAN+rVV10": 1.12, "rev-vdW-DF2": 1.04, "r²SCAN+rVV10 with spin–orbit coupling": 1.12, "r²SCAN+rVV10 in the large cell": 1.11}}, {"transition": "(0/-1)", "from_the_vacuum_eV": {"HSE06": -4.48, "screened hybrid": -4.45, "r²SCAN+rVV10": -4.47, "rev-vdW-DF2": -4.44, "r²SCAN+rVV10 with spin–orbit coupling": -4.47, "r²SCAN+rVV10 in the large cell": -4.47}, "above_the_valence_band_eV": {"HSE06": 1.89, "screened hybrid": 2.21, "r²SCAN+rVV10": 1.69, "rev-vdW-DF2": 1.72, "r²SCAN+rVV10 with spin–orbit coupling": 1.65, "r²SCAN+rVV10 in the large cell": 1.69}, "below_the_conduction_band_eV": {"HSE06": 0.33, "screened hybrid": 0.55, "r²SCAN+rVV10": 0.08, "rev-vdW-DF2": 0.01, "r²SCAN+rVV10 with spin–orbit coupling": 0.07, "r²SCAN+rVV10 in the large cell": 0.08}}], "agreement_of_the_methods": "HSE06, r²SCAN+rVV10 and rev-vdW-DF2 agree on the sign of the formation energy from the elements, and span 0.18 eV, or 17% of the largest. HSE06, screened hybrid, r²SCAN+rVV10 and rev-vdW-DF2 agree on its charge at mid-gap. From the vacuum, the 4 functionals' (+1/0) levels span 0.06 eV, or 3% of HSE06's gap. From the vacuum, the 4 functionals' (0/-1) levels span 0.04 eV, or 2% of HSE06's gap.", "states": [{"charge": 1, "method": "HSE06", "net_spin_μB": 0, "structure": "One K lies 1.95 Å outwards from a site of S, with 6 S at 3.61 (×3) and 3.64 (×3) Å and 3 Mo at 3.96 (×2) and 3.97 Å.", "Bader_charges_e": ["K +0.91"], "one_electron_levels_in_the_gap_eV": {"HSE06": ["1.63 (×2): empty, 70% on Mo, 29% on S"], "r²SCAN+rVV10 with spin–orbit coupling": ["1.07 (×2): empty", "1.12 (×2): empty"]}, "charge_correction_eV": 1.03, "nearest_atoms": ["K 0.00 0.01 3.44", "Mo -1.53 0.87 -0.11", "Mo 1.52 0.87 -0.11", "Mo 0.00 -1.77 -0.11", "S -1.53 2.64 1.49", "S 3.05 -0.01 1.49", "S 1.52 2.64 1.49", "S -3.06 -0.01 1.49", "S 1.53 -2.65 1.49", "S -1.54 -2.65 1.49", "S 0.00 -0.01 -1.68"]}, {"charge": 0, "method": "HSE06", "net_spin_μB": 1, "structure": "One K lies 1.70 Å outwards and 0.08 Å sideways from a site of S, with 6 S at 3.43 (×2), 3.51 (×2) and 3.54 (×2) Å and 3 Mo at 3.77 Å.", "largest_moments_μB": ["Mo 0.56", "Mo 0.56", "Mo -0.21", "Mo -0.08"], "Bader_charges_e": ["K +0.88"], "one_electron_levels_in_the_gap_eV": {"HSE06": ["0.77: up, filled, 70% on Mo, 29% on S", "1.96: up, empty, 72% on Mo, 26% on S", "2.00: down, empty, 72% on Mo, 27% on S", "2.18: down, empty, 68% on Mo, 31% on S"], "r²SCAN+rVV10 with spin–orbit coupling": ["0.83: filled", "1.41: empty", "1.47: empty", "1.61: empty"]}, "nearest_atoms": ["K 0.00 0.04 3.17", "Mo 0.00 -1.78 -0.12", "Mo -1.59 0.82 -0.16", "Mo 1.58 0.82 -0.16", "S 1.53 -2.67 1.48", "S -1.54 -2.67 1.48", "S -1.54 2.59 1.46", "S 1.54 2.59 1.46", "S 3.08 -0.06 1.48", "S -3.08 -0.06 1.48", "S 0.00 -0.03 -1.69"]}, {"charge": -1, "method": "HSE06", "net_spin_μB": 2, "structure": "One K lies 1.52 Å outwards from a site of S, with 6 S at 3.42 Å and 3 Mo at 3.63 Å.", "largest_moments_μB": ["Mo 0.65", "Mo 0.65", "Mo 0.65", "Mo -0.09", "Mo -0.09", "Mo -0.09"], "Bader_charges_e": ["K +0.86"], "one_electron_levels_in_the_gap_eV": {"HSE06": ["0.05: up, filled, 56% on Mo, 42% on S", "1.04 (×2): up, filled, 72% on Mo, 27% on S", "0.11: down, filled, 57% on Mo, 42% on S", "0.50: down, filled, 67% on Mo, 26% on S, 6% on K"], "r²SCAN+rVV10 with spin–orbit coupling": ["0.00: filled", "0.07: filled", "0.13: filled", "0.40: filled", "1.10: filled", "1.15: filled"]}, "charge_correction_eV": 0.58, "nearest_atoms": ["K 0.00 0.00 2.98", "Mo 0.00 -1.81 -0.17", "Mo 1.56 0.90 -0.17", "Mo -1.57 0.90 -0.17", "S 1.53 -2.65 1.46", "S 1.52 2.65 1.46", "S -3.06 0.00 1.46", "S -1.53 2.65 1.46", "S 3.06 0.00 1.46", "S -1.53 -2.65 1.46", "S 0.00 0.00 -1.70"], "next_states_found": [{"higher_by_eV": {"HSE06": 0.17}, "net_spin_μB": 0, "structure": "One K lies 1.52 Å outwards and 0.05 Å sideways from a site of S, with 6 S at 3.38 (×2), 3.41 (×2) and 3.46 (×2) Å and 3 Mo at 3.62 (×2) and 3.64 Å. Its moments are opposed (a broken-symmetry state), so this isn't a true gap between multiplets."}, {"higher_by_eV": {"HSE06": 0.31}, "net_spin_μB": 0, "structure": "One K lies 1.55 Å outwards and 0.14 Å sideways from a site of S, with 6 S at 3.33 (×2), 3.38 (×2) and 3.54 (×2) Å and 3 Mo at 3.62 (×2) and 3.65 Å."}]}], "run_times": ["r²SCAN+rVV10 single point in our DFT code (48 atoms): 16 s on 4 vCPUs (AMD EPYC).", "r²SCAN+rVV10 rough relaxations of the search, up to eight in turn, in our DFT code, 20 runs (48 atoms): 31 to 6,468 s each on 4 vCPUs (AMD EPYC 9755).", "relaxations with a learned potential, and not DFT (48 atoms): 5 s on one shared H100.", "r²SCAN+rVV10 single point in our DFT code, 5 runs (108 atoms): 25 to 145 s each on 16 vCPUs (AMD EPYC, AMD EPYC 9755).", "r²SCAN+rVV10 relaxation in our DFT code, 7 runs (108 atoms): 86 to 565 s each on 16 vCPUs (AMD EPYC 9755).", "HSE06 single point in our DFT code (108 atoms): 13 s on one H200.", "HSE06 relaxation in our DFT code, 8 runs (108 atoms): 14 to 24 s each on one H100.", "HSE06 search for a lower electronic state in our DFT code, 4 runs (108 atoms): 32 to 47 s each on one H100.", "r²SCAN+rVV10 search for a lower electronic state in our DFT code, 4 runs (108 atoms): 356 to 1,432 s each on 16 vCPUs (AMD EPYC 9755, Intel Xeon Platinum 8259CL).", "screened hybrid single point in our DFT code (108 atoms): 22 s on one H200.", "screened hybrid single point with a search for a lower electronic state in our DFT code, 4 runs (108 atoms): 39 to 98 s each on one H100.", "rev-vdW-DF2 single point in our DFT code (108 atoms): 21 s on 16 vCPUs (AMD EPYC).", "rev-vdW-DF2 relaxation with a search for a lower electronic state in our DFT code, 4 runs (108 atoms): 70 to 287 s each on 16 vCPUs (AMD EPYC 9755, Intel Xeon 6975P-C, Intel Xeon Platinum 8375C).", "r²SCAN+rVV10 spin–orbit single point in our DFT code (108 atoms): 10 s on one H200.", "r²SCAN+rVV10 spin–orbit single point with a search for a lower electronic state in our DFT code, 3 runs (108 atoms): 23 to 40 s each on one H100.", "r²SCAN+rVV10 single point in our DFT code (243 atoms): 14 s on one H200.", "r²SCAN+rVV10 relaxation in our DFT code, 3 runs (243 atoms): 14 to 22 s each on one H100."]}